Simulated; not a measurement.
{"formula": "CsBeF3", "space_group": "Pnma", "property": "electric field gradients and quadrupole couplings", "method": {"name": "r²SCAN", "program": "dft", "known_error": "In our tests on 74 crystals, 83 quadrupole couplings of various elements lay typically 10% from the measured ones, and within 25% four times in five, though small ones can be far off."}, "notes": ["The gradients are for atoms at rest. Vzz is the tensor's principal value of largest size. A coupling is the size of eQVzz/h, for the isotope's tabulated quadrupole moment Q (Stone, IAEA, INDC(NDS)-0833, 2021). A site's number counts its element's sites in the structure's order.", "The remaining notes are on the crystal's structure and ground state.", "The gap of a halide in r²SCAN is typically 25 to 35% too narrow, by our tests."], "structure": {"cell": {"a": 4.823, "b": 6.047, "c": 12.523}, "sites": [["Cs", "4c", 0.2337, 0.25, 0.105], ["Be", "4c", 0.319, 0.25, 0.8203], ["F", "4c", 0.1409, 0.25, 0.7135], ["F", "8d", 0.2368, 0.5392, 0.382]], "relaxed_in": "r²SCAN", "starting_structure": "a calculated one from the Materials Cloud three-dimensional crystals database, as copied in the data set Massive Atomic Diversity"}, "values": {"sites": {"Cs": {"Vzz_1e21_V_per_m2": 8.32, "asymmetry": 0.5, "isotope": "133Cs", "quadrupole_coupling_size_MHz": 0.69, "highest_NQR_line_MHz": 0.144}, "Be": {"Vzz_1e21_V_per_m2": -0.36, "asymmetry": 0.65, "Vzz_axis": "along b", "isotope": "9Be", "quadrupole_coupling_size_MHz": 0.46, "highest_NQR_line_MHz": 0.246}, "F1": {"Vzz_1e21_V_per_m2": 8.67, "asymmetry": 0.3}, "F2": {"Vzz_1e21_V_per_m2": 5.14, "asymmetry": 0.13}}}, "ground_state": {"method": "r²SCAN", "program": "dft", "energy_above_hull_meV_per_atom": 0, "magnetic_order": "none"}, "notes_on_the_results": {"notes": ["The remaining notes are on the crystal's structure and ground state.", "The crystal's relaxation began in space group P2_12_12_1 with 20 atoms in the primitive cell, and ended within 0.03 Å of the higher symmetry of space group Pnma."]}, "run_times": {"this_property": ["r²SCAN single point with electric field gradients (20 atoms, 96 k-points): 16 s on 4 vCPUs (AMD EPYC)."]}}